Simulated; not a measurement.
{"formula": "La2W2O9", "space_group": "P-1", "property": "Raman spectrum", "method": {"name": "harmonic modes at Γ, from force constants, Born charges and Raman tensors by perturbation theory in r²SCAN, with Placzek's formula for a powder's areas at 532 nm and 300 K, off resonance", "program": "The DFT code, with our own scripts for the modes, their symmetries and their areas", "known_error": "In our tests on 40 insulators, half of 110 measured Raman lines were met within 1.4%, and nine in ten within 7%; the line of largest area was the one that is measured strongest in 8 of 10 crystals (whose spectra we took from memory), and no efficiency was set against a measured one."}, "notes": ["Strongest means of largest area. Widths aren't calculated, and a narrow line may stand taller.", "Only a few kinds of bond are examined in naming a mode's motion, so it may also stretch others.", "The values leave out spin–orbit coupling.", "The remaining notes are on the crystal's structure and ground state.", "In a wide-gap oxide of Ti, V, Nb, Ta, Mo or W, the gap in r²SCAN is typically 0 to 15% below the measured edge of absorption, by our tests."], "structure": {"cell": {"a": 7.048, "b": 7.292, "c": 7.304, "alpha": 70.42, "beta": 83.41, "gamma": 84.98}, "sites": [["La", "2i", 0.124, 0.4123, 0.2708], ["La", "2i", 0.3427, 0.8486, 0.742], ["W", "2i", 0.2219, 0.9385, 0.2711], ["W", "2i", 0.3435, 0.3543, 0.7971], ["O", "2i", 0.0091, 0.0955, 0.2288], ["O", "2i", 0.1581, 0.7459, 0.4909], ["O", "2i", 0.1545, 0.354, 0.65], ["O", "2i", 0.1818, 0.5282, 0.9038], ["O", "2i", 0.2275, 0.8181, 0.0887], ["O", "2i", 0.3127, 0.0899, 0.4166], ["O", "2i", 0.3564, 0.1973, 0.0544], ["O", "2i", 0.4786, 0.4649, 0.292], ["O", "2i", 0.4873, 0.1542, 0.7233]], "relaxed_in": "r²SCAN", "starting_structure": "a measured one from the Crystallography Open Database"}, "values": {"lines_allowed_by_symmetry": 39, "strongest_line_cm-1": 885, "strongest_line_percent_of_area": 24, "strongest_line_efficiency_1e-9_per_cm_per_sr": 410, "total_efficiency_1e-9_per_cm_per_sr": 1700, "lines": [{"frequency_cm-1": 64, "symmetry": "Ag", "area_percent_of_strongest": 9, "kinetic_energy_and_motion": "La 55%, W 35%"}, {"frequency_cm-1": 72, "symmetry": "Ag", "area_percent_of_strongest": 12, "kinetic_energy_and_motion": "La 42%, W 36%, O 22%"}, {"frequency_cm-1": 82, "symmetry": "Ag", "area_percent_of_strongest": 7, "kinetic_energy_and_motion": "La 54%, W 33%"}, {"frequency_cm-1": 92, "symmetry": "Ag", "area_percent_of_strongest": 2, "kinetic_energy_and_motion": "La 42%, W 36%, O 23%"}, {"frequency_cm-1": 93, "symmetry": "Ag", "area_percent_of_strongest": 6, "kinetic_energy_and_motion": "W 43%, La 40%, O 18%"}, {"frequency_cm-1": 103, "symmetry": "Ag", "area_percent_of_strongest": 3, "kinetic_energy_and_motion": "La 53%, W 37%"}, {"frequency_cm-1": 113, "symmetry": "Ag", "area_percent_of_strongest": 17, "kinetic_energy_and_motion": "La 44%, O 44%"}, {"frequency_cm-1": 115, "symmetry": "Ag", "area_percent_of_strongest": 5, "kinetic_energy_and_motion": "La 46%, W 42%"}, {"frequency_cm-1": 125, "symmetry": "Ag", "area_percent_of_strongest": 6, "kinetic_energy_and_motion": "La 56%, W 27%, O 18%"}, {"frequency_cm-1": 151, "symmetry": "Ag", "area_percent_of_strongest": 4, "kinetic_energy_and_motion": "O 46%, W 33%, La 21%"}, {"frequency_cm-1": 153, "symmetry": "Ag", "area_percent_of_strongest": 2, "kinetic_energy_and_motion": "W 49%, La 28%, O 23%"}, {"frequency_cm-1": 162, "symmetry": "Ag", "area_percent_of_strongest": 2, "kinetic_energy_and_motion": "O 45%, La 37%, W 18%"}, {"frequency_cm-1": 179, "symmetry": "Ag", "area_percent_of_strongest": 1, "kinetic_energy_and_motion": "O 52%, La 24%, W 24%"}, {"frequency_cm-1": 192, "symmetry": "Ag", "area_percent_of_strongest": 2, "kinetic_energy_and_motion": "O 71%"}, {"frequency_cm-1": 196, "symmetry": "Ag", "area_percent_of_strongest": 6, "kinetic_energy_and_motion": "O 63%, W 19%, La 18%"}, {"frequency_cm-1": 207, "symmetry": "Ag", "area_percent_of_strongest": 2, "kinetic_energy_and_motion": "O 78%"}, {"frequency_cm-1": 230, "symmetry": "Ag", "area_percent_of_strongest": 11, "kinetic_energy_and_motion": "O 91%"}, {"frequency_cm-1": 278, "symmetry": "Ag", "area_percent_of_strongest": 13, "kinetic_energy_and_motion": "O 91%"}, {"frequency_cm-1": 286, "symmetry": "Ag", "area_percent_of_strongest": 6, "kinetic_energy_and_motion": "O 96%"}, {"frequency_cm-1": 297, "symmetry": "Ag", "area_percent_of_strongest": 23, "kinetic_energy_and_motion": "O 95%"}, {"frequency_cm-1": 328, "symmetry": "Ag", "area_percent_of_strongest": 10, "kinetic_energy_and_motion": "O 92%"}, {"frequency_cm-1": 335, "symmetry": "Ag", "area_percent_of_strongest": 15, "kinetic_energy_and_motion": "O 85%"}, {"frequency_cm-1": 360, "symmetry": "Ag", "area_percent_of_strongest": 4, "kinetic_energy_and_motion": "O 91%"}, {"frequency_cm-1": 362, "symmetry": "Ag", "area_percent_of_strongest": 9, "kinetic_energy_and_motion": "O 88%"}, {"frequency_cm-1": 386, "symmetry": "Ag", "area_percent_of_strongest": 13, "kinetic_energy_and_motion": "O 92%"}, {"frequency_cm-1": 397, "symmetry": "Ag", "area_percent_of_strongest": 10, "kinetic_energy_and_motion": "O 97%"}, {"frequency_cm-1": 412, "symmetry": "Ag", "area_percent_of_strongest": 20, "kinetic_energy_and_motion": "O 94%"}, {"frequency_cm-1": 428, "symmetry": "Ag", "area_percent_of_strongest": 4, "kinetic_energy_and_motion": "O 96%"}, {"frequency_cm-1": 475, "symmetry": "Ag", "area_percent_of_strongest": 20, "kinetic_energy_and_motion": "O 99%"}, {"frequency_cm-1": 481, "symmetry": "Ag", "area_percent_of_strongest": 5, "kinetic_energy_and_motion": "O 99%"}, {"frequency_cm-1": 578, "symmetry": "Ag", "area_percent_of_strongest": 3, "kinetic_energy_and_motion": "O 93%; stretches W–O"}, {"frequency_cm-1": 614, "symmetry": "Ag", "area_percent_of_strongest": 4, "kinetic_energy_and_motion": "O 94%; stretches W–O"}, {"frequency_cm-1": 646, "symmetry": "Ag", "area_percent_of_strongest": 3, "kinetic_energy_and_motion": "O 99%; stretches W–O"}, {"frequency_cm-1": 729, "symmetry": "Ag", "area_percent_of_strongest": 9, "kinetic_energy_and_motion": "O 92%; stretches W–O"}, {"frequency_cm-1": 738, "symmetry": "Ag", "area_percent_of_strongest": 15, "kinetic_energy_and_motion": "O 92%; stretches W–O"}, {"frequency_cm-1": 759, "symmetry": "Ag", "area_percent_of_strongest": 3, "kinetic_energy_and_motion": "O 89%; stretches W–O"}, {"frequency_cm-1": 797, "symmetry": "Ag", "area_percent_of_strongest": 10, "kinetic_energy_and_motion": "O 91%; stretches W–O"}, {"frequency_cm-1": 885, "symmetry": "Ag", "area_percent_of_strongest": 100, "kinetic_energy_and_motion": "O 99%; stretches W–O"}, {"frequency_cm-1": 915, "symmetry": "Ag", "area_percent_of_strongest": 17, "kinetic_energy_and_motion": "O 98%; stretches W–O"}], "optical_modes_by_where_symmetry_allows_them": {"Raman": "39Ag", "infrared": "36Au"}, "mean_electronic_permittivity": 4.54}, "ground_state": {"method": "r²SCAN", "program": "dft", "energy_above_hull_meV_per_atom": 0, "magnetic_order": "none"}, "notes_on_the_results": {"notes": ["In the vibration at 885 cm⁻¹, with the largest move of an atom taken as 0.1 Å, the first-order changes of length include −0.04 to +0.10 Å for W–O (1.78 to 2.10 Å long, and changing most at 1.81) and −0.07 to 0.00 Å for La–O (2.46 to 2.93 Å long, and changing most at 2.69).", "For the three strongest lines, the sites with at least 15% of the kinetic energy are: O3 (31%) and O8 (24%) in the Ag line at 885 cm⁻¹; O6 (24%), O2 (20%) and O7 (19%) in the Ag line at 297 cm⁻¹; O9 (51%) in the Ag line at 475 cm⁻¹. An element's sites are numbered in the structure's order.", "A separate calculation of its harmonic spectrum, by frozen waves, found no imaginary mode at its own wavevectors."]}, "run_times": {"this_property": ["r²SCAN DFPT Γ-point phonons, permittivity and Born charges with their ground state (26 atoms, 36 k-points, further k-points of its own for the field's response): 6 s on one H100 GPU.", "r²SCAN DFPT Raman tensors and χ⁽²⁾ with their ground state (26 atoms, 3×3×3 k-mesh, further k-points of its own for the field's response): 4.2 min on 16 vCPUs (AMD EPYC).", "Together these used 68 vCPU-minutes and 6 s of an H100."]}}